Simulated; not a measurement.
{"step": "BO* → B* + O*", "face": "Al₃Ti(110)", "about": "Part of a survey of atoms and small clusters of C, B, Si and P, some with N or O, which a precursor or co-reactant might leave in the thermal atomic layer deposition of Al3Ti on itself. The slab was cut from the crystal at rev-vdW-DF2's lattice (a = 3.833, c = 8.610 Å), and is 8.1 Å thick, with its lowest 57% of atoms held and Al outermost. In rev-vdW-DF2 it had the lowest surface energy of 23 endings of 9 low-index faces that aren't polar, each in its smallest cell, at chemical potentials midway between those of the film's equilibria with its two neighbouring solids. In rev-vdW-DF2's tests of this slab with Cl, CO and an adatom, a finer k-mesh than the energies' moved an energy of adsorption by up to 0.03 eV (1.9%), a wider cell (where the site was the same) by 0.007 eV (0.5%), and more held layers by 0.07 eV (4.5%), where the percentages are of those energies' mean size.", "method": "Plane-wave PAW DFT in our DFT code. rev-vdW-DF2 made the structures and vibrations, from starts that learned potentials proposed, and r²SCAN+rVV10, optB88-vdW and RPBE are single points on those structures. optB88-vdW is close kin to rev-vdW-DF2, so their agreement shows little, and RPBE has no dispersion, so it binds large fragments too weakly. A star marks what is adsorbed. Each fragment is alone in its cell on a clean face, where a film that grows is crowded and rough. Energies are electronic, with no zero-point energy unless they say so. The slab is Al66Ti18, with its lowest 48 atoms held, in a cell of 1.40 nm² by 22.5 Å, with a dipole correction. Its k-mesh is 2×2 shifted for structures and 3×3 shifted for energies, which are extrapolated from a Gaussian smearing of 0.2 eV. Each energy had a search for lower electronic states. rev-vdW-DF2's also tested for a magnet, and the other methods have spin only where it found one. Wavenumbers are with the slab held still, so by the reduced mass the stretch of a bond to one of its atoms is too low, by up to about half where that atom is much the lighter. Reactants and products are each at their lowest found, and apart, from runs that aren't among those timed here. Atoms count as bonded within 1.22 times the sum of their covalent radii plus 0.1 Å, and hollows of different stacking aren't told apart.", "search": "The learned potential PET-MAD began 18 scans and 40 guesses with the bonds half made, and refined the lowest, which it also tried at 24 other places. Another learned potential climbed from 32 copies of the lowest tops. DFT tried 3 of the lowest paths, and a lower one may exist. Moves between sites and conformers are taken to be faster than the step. One calculator jumped between all these structures, which is the likely cause of any warning on its trajectory's energy.", "known_errors": ["Against 15 barriers of small molecules on Ru, Rh, Ir and NiAl, derived from measurements (three are those of functionals that match molecular beams, one of them RPBE), the mean absolute error was 0.41 eV (46% of the mean size) in rev-vdW-DF2, 0.50 (55%) in r²SCAN+rVV10, 0.35 (39%) in optB88-vdW and 0.16 (18%) in RPBE. On average rev-vdW-DF2 put the 7 from the gas 0.56 eV (77%) too low, the 5 splittings on the surface 0.29 eV (31%) too low and the 3 recombinations 0.28 eV (22%) too high. In rev-vdW-DF2, 29 differences between them of over 0.2 eV (0.87 on average) were 58% off, and 86% had the right sign. So rev-vdW-DF2 missed our pass mark (0.2 eV and 25%, with differences under 50% off and 85% right in sign). RPBE met it. Trends between faces are barely tested. No measured case had a halogen, a precursor or a large ligand, or was on Mo or a silicide.", "No measured case had B, Si, P, a bare cluster or a C–C scission, and the error in an energy of formation grows with each atom.", "A random 162 steps were searched again on PET-MAD alone, about three times as hard and from another seed. In rev-vdW-DF2 its top was over 0.1 eV lower (about 14% of a typical barrier) in 24, and that much higher in 11. Only 10 of the lower ones were converged saddles that lead to the products, and those were at most 0.5 eV lower.", "As a test of the program alone, VASP made r²SCAN+rVV10 single points on the same structures for 1099 steps of smaller fragments without spin. Its barriers differed from our DFT code's by a mean 0.004 eV (0.6% of their mean size), and by at most 0.03."], "outcome": "The top is a saddle that was converged on DFT's forces, with a negative curvature along its mode. DFT relaxations from its two sides gave the structures before and after it. Those could stop at 0.05 eV/Å, so either may be a shelf and no true minimum.", "top_above_the_reactants_eV": {"rev-vdW-DF2": 1.25, "r²SCAN+rVV10": 1.4, "optB88-vdW": 1.19, "RPBE": 1.45, "range": "0.26 eV, 20% of their mean size (0.21 eV without RPBE)"}, "reaction_energy_eV": {"rev-vdW-DF2": 0.29, "r²SCAN+rVV10": 0.37, "optB88-vdW": 0.18, "RPBE": 0.58, "range": "0.40 eV, 113% of their mean size (0.19 eV without RPBE)", "signs": "agree"}, "rates": {"about": "By transition-state theory, at kT/h over the highest in free energy of the top and the two sides, with no tunnelling, diffusion or count of equivalent paths. Where two fragments meet, a constant is per site, and is to be multiplied by both coverages. The adsorbate's atoms vibrate harmonically on a rigid slab, with imaginary modes and those under 50 cm⁻¹ raised to that, which understates the entropy of what is loosely bound.", "°C": [200, 300, 400], "forward": {"rev-vdW-DF2_zero_point_change_to_the_top_eV": -0.05, "rev-vdW-DF2_prefactor_over_the_top_at_300_°C_per_s": "3.4e+12", "log10_rate_constant_per_s": {"rev-vdW-DF2": [-0.2, 2.0, 3.6], "r²SCAN+rVV10": [-1.9, 0.7, 2.5], "optB88-vdW": [0.4, 2.6, 4.1], "RPBE": [-2.4, 0.3, 2.1], "range": [2.8, 2.3, 2.0], "range_without_RPBE": [2.3, 1.9, 1.6]}}, "backward": {"rev-vdW-DF2_zero_point_change_to_the_top_eV": -0.03, "rev-vdW-DF2_prefactor_over_the_top_at_300_°C_per_s": "7.5e+12", "log10_rate_constant_per_s": {"rev-vdW-DF2": [3.0, 4.7, 6.0], "r²SCAN+rVV10": [2.2, 4.1, 5.4], "optB88-vdW": [2.5, 4.3, 5.6], "RPBE": [3.9, 5.5, 6.7], "range": [1.7, 1.4, 1.3], "range_without_RPBE": [0.8, 0.6, 0.6]}}}, "in_rev-vdW-DF2": {"apart": {"BO*": "B to 2 Al and 1 Ti; O to 1 Al", "B*": "B to 4 Al and 1 Ti", "O*": "O to 2 Al and 1 Ti"}, "along_the_path": {"before": {"eV_against_the_top_on_the_structures_mesh": -0.62, "parting_B1–O2_Å": 1.44, "bonded": "B to 2 Al and 1 Ti; O to 2 Al and 1 Ti"}, "top": {"eV_against_the_top_on_the_structures_mesh": 0.0, "parting_B1–O2_Å": 1.98, "bonded": "B to 3 Al and 1 Ti; O to 2 Al and 1 Ti"}, "after": {"eV_against_the_top_on_the_structures_mesh": -0.94, "parting_B1–O2_Å": 3.51, "bonded": "B to 5 Al and 1 Ti; O to 2 Al and 1 Ti"}}, "at_the_top": {"bonds_to_the_slab_Å": {"B1–Ti(s)": [2.08], "B1–Al(s)": [2.1, 2.26, 2.54], "O2–Al(s)": [1.83, 1.86], "O2–Ti(s)": [2.36]}, "bader_charge_e": -3.04, "bader_charges_e": {"B1": -1.46, "O2": -1.57}, "work_function_eV": {"clean": 4.3, "with_it": 4.27}, "d_band_centre_of_the_bonded_atoms_when_clean_eV": 1.23, "largest_move_of_a_slab_atom_Å": 0.65, "wavenumbers_cm-1": "302i 283 291 418 483 604", "structure_Å": "B1 0.00 0.00 0.36; O2 -0.53 1.88 0.68; Ti(s) -0.68 0.82 -1.42; Al(s) 2.04 0.58 -1.03; Al(s) -1.79 -1.32 -0.03; Al(s) 0.99 -1.84 0.44; Al(s) 0.85 2.90 0.03; Al(s) -2.03 2.79 0.05"}}, "notes_on_the_results": {"doubts": ["B* moves an atom of the slab by 1.06 Å, so it doesn't simply lie on the face as that was cut."]}, "run_times": ["a search for a fragment's poses with the learned potential PET-MAD (86 atoms): 131 s on 16 vCPUs (AMD EPYC).", "a search for a step's saddles with the learned potential PET-MAD (86 atoms): 456 s on 16 vCPUs (AMD EPYC).", "rev-vdW-DF2 search for a saddle and its ends in our DFT code, with the learned potential PET-MAD choosing the steps (86 atoms): 635 s on 16 vCPUs (AMD EPYC).", "rev-vdW-DF2 relaxation of a slab in our DFT code (84 atoms): 22 s on 16 vCPUs (AMD EPYC).", "rev-vdW-DF2 single point on a slab in our DFT code, with a search for lower electronic states, 3 runs (84 to 86 atoms): 23 to 285 s each on 16 vCPUs (AMD EPYC).", "r²SCAN+rVV10 single point on a slab in our DFT code, with a search for lower electronic states, 2 runs (84 to 86 atoms): 110 to 126 s each on 16 vCPUs (AMD EPYC).", "optB88-vdW single point on a slab in our DFT code, with a search for lower electronic states, 2 runs (84 to 86 atoms): 43 to 66 s each on 16 vCPUs (AMD EPYC, Intel Xeon).", "RPBE single point on a slab in our DFT code, with a search for lower electronic states, 2 runs (84 to 86 atoms): 24 to 31 s each on 16 vCPUs (AMD EPYC).", "searches for saddles and their ends with a learned potential, and not DFT (86 atoms): 17 s on one shared H100.", "rev-vdW-DF2 force constants of an adsorbate by finite differences in our DFT code (86 atoms): 160 s on 16 vCPUs (Intel Xeon)."]}